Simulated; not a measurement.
{"material": "amorphous Sn₆₂Zn₃₈ oxide", "nominal_atomic_percent": {"O": 61.83, "Sn": 23.66, "Zn": 14.5}, "how_its_cells_were_made": "The learned potential PET-MAD-S 1.6 cooled 6 melts of about 101 atoms (starting temperature 3200 to 3600 K) at 71 to 230 K/ps, with its pressure corrected to DFT's, to 45% of their starting temperature, and then to 300 K in a few ps. VASP, in r²SCAN+rVV10 without spin, then relaxed each glass's atoms and volume at 0 K. Springs kept the hot anions from pairing. So fast a quench leaves more disorder than a real glass has, and the composition may really crystallise or unmix.", "cell": "Number 4 of 6. One cell's values scatter about the glass's.", "atoms_in_the_cell": {"O": 63, "Sn": 24, "Zn": 15}, "structure": {"method": "A learned potential's quench, last relaxed in r²SCAN+rVV10 by our DFT code.", "cubic_cell_side_angstrom": 10.854, "positions_angstrom": {"O": [[8.41, 0.74, 8.33], [8.45, 8.08, 8.55], [9.48, 1.41, 1.18], [1.64, 2.08, 2.57], [10.23, 2.95, 8.39], [2.67, 10.04, 9.19], [1.07, 9.5, 5.81], [0.41, 3.96, 6.07], [6.05, 8.88, 5.25], [7.28, 2.48, 3.28], [2.15, 6.51, 5.66], [2.76, 9.95, 3.57], [9.63, 9.39, 10.8], [1.33, 4.67, 3.7], [10.45, 10.77, 3.36], [7.01, 5.11, 4.11], [0.25, 7.44, 9.97], [9.42, 6.87, 1.53], [1.52, 8.9, 1.12], [5.44, 10.05, 8.71], [4.85, 5.79, 5.69], [2.33, 2.79, 0.1], [3.06, 4.45, 7.22], [5.21, 2.54, 1.37], [3.44, 0.04, 6.38], [0.54, 7.78, 3.9], [10.07, 2.9, 3.52], [1.04, 0.55, 10.7], [7.5, 6.27, 6.73], [6.46, 4.89, 1.03], [8.59, 8.23, 4.09], [6.09, 0.72, 6.81], [3.95, 7.74, 0.39], [7.28, 2.83, 9.75], [1.06, 5.0, 9.15], [4.07, 4.26, 3.11], [7.61, 10.76, 2.48], [10.29, 6.73, 6.59], [10.39, 3.86, 0.56], [0.26, 1.3, 6.14], [3.78, 0.18, 0.86], [5.27, 0.85, 3.81], [2.08, 1.73, 8.27], [8.84, 5.67, 9.42], [7.77, 3.09, 6.45], [5.44, 3.26, 5.31], [1.56, 5.96, 1.33], [6.72, 0.3, 10.84], [9.07, 9.53, 6.25], [6.99, 7.33, 10.57], [5.96, 4.83, 8.39], [5.35, 9.49, 2.18], [6.4, 7.24, 2.73], [4.05, 5.02, 10.67], [8.51, 1.0, 5.15], [0.17, 10.1, 8.37], [3.51, 7.45, 3.3], [9.73, 5.51, 3.79], [5.24, 7.5, 8.11], [2.7, 2.33, 5.11], [2.72, 7.2, 8.82], [4.74, 2.03, 9.44], [3.67, 8.33, 6.32]], "Sn": [[6.03, 3.93, 2.74], [6.47, 0.99, 8.95], [6.6, 1.67, 5.13], [1.32, 3.53, 7.85], [2.99, 1.08, 10.05], [5.58, 3.8, 10.23], [2.34, 6.02, 10.37], [5.09, 9.74, 6.77], [8.19, 6.52, 3.14], [2.38, 8.37, 4.78], [3.63, 6.45, 7.2], [0.35, 5.81, 5.13], [8.99, 1.28, 3.14], [0.92, 2.65, 4.44], [1.61, 0.02, 7.22], [6.54, 4.67, 6.2], [3.43, 9.15, 1.81], [0.78, 9.47, 10.17], [5.7, 0.56, 1.73], [0.49, 2.12, 0.9], [9.31, 1.9, 6.93], [9.04, 7.47, 10.5], [10.22, 9.4, 4.68], [6.96, 6.61, 8.66]], "Zn": [[3.46, 0.67, 4.48], [10.57, 6.26, 8.4], [2.8, 5.69, 2.82], [8.49, 10.74, 0.54], [5.6, 6.81, 0.96], [4.2, 8.63, 9.48], [9.12, 9.82, 8.15], [8.58, 7.72, 6.3], [9.08, 3.74, 9.9], [0.43, 7.52, 1.92], [3.64, 4.0, 5.32], [3.26, 2.92, 1.84], [10.63, 4.64, 2.27], [5.25, 7.23, 4.4], [6.85, 9.27, 3.52]]}}, "density": {"method": "The volume that VASP's r²SCAN+rVV10 gave after the learned potential's quench.", "known_error": "It was 4% from the measured density (root mean square) in 45 oxide glasses and dense films.", "g_per_cm3": 6.28}, "thermal_conductivity": {"method": "Calculated by the harmonic theory of Allen and Feldman, in r²SCAN+rVV10 without spin, by our plane-wave PAW DFT code. That relaxed the cell's atoms again at its volume, to 0.003 eV/Å, and found its force constants by perturbation theory, at 500 eV and Γ. They were interpolated to 4×4×4 wavevectors, with the long-ranged forces of the Born charges. A mode's diffusivity sums its couplings to the others by the heat flux, and we gave that sum's delta function a Gaussian's standard deviation of 1 meV, which is four spacings of the lower half of the modes. The modes have Bose–Einstein statistics, and the structure is frozen at every temperature. Anharmonicity, the long free paths of sound waves, any electrons' heat and a film's interfaces are left out.", "known_error": "It usually reads low, and it failed its check on films. For about 55 bulk oxide glasses at room temperature, it gave a median 0.8 of the measured value, and 0.65 to 1.1 for eight in ten. About a quarter of those were measured as diffusivities, which we multiplied by our own heat capacities. For 19 oxide and nitride films the median was 0.8 too, but that range was 0.5 to 1.6, and it predicted the changes between one laboratory's films no better than assuming none. In–Zn and In–Ga–Zn oxides read 0.45 to 0.75, and no oxide of Hf or Zr could be checked. Other temperatures are nearly unchecked, and the cold values can be much lower still, as Si₃N₄'s was at 100 K.", "cautions": ["Some of these results are doubtful; see the notes after them."], "at_300_k_w_per_m_k": 0.805, "along_x_y_and_z_at_300_k_w_per_m_k": [0.824, 0.803, 0.789], "by_temperature_w_per_m_k": {"100 K": 0.456, "150 K": 0.599, "200 K": 0.694, "250 K": 0.76, "300 K": 0.805, "400 K": 0.861, "500 K": 0.891, "600 K": 0.909}, "notes_on_the_results": {"cautions": ["In this cell, the Bragg reflections are near or over our limit for a glass, so there may be some crystalline order."]}}, "dielectric_response": {"method": "Perturbation theory in r²SCAN+rVV10 by our DFT code, on a shifted 2×2×2 mesh, with the ions' part from the harmonic modes at Γ. One soft mode can dominate that part in a cell.", "known_error": "These weren't themselves checked against measurements. In 356 oxide cells both constants were a median 2% above those of a method in VASP, whose static constant erred by about 25% against measured oxides. That one was 1.6 to 1.8 times too high for five of nine films with much La or Zr, and only 0.4 to 0.6 of the four highest measured constants, those of Nb₂O₅, SrTa₂O₆, LaLuO₃ and a bismuth borate.", "electronic_dielectric_constant": 4.24, "static_dielectric_constant": 14.9, "mean_born_charges_e": {"O": -2.06, "Sn": 4.03, "Zn": 2.21}}, "notes_on_the_results": {"remarks": ["1 of the 6 melts showed Bragg peaks at first, and ended amorphous only when cooled again, faster."]}, "run_times": ["r²SCAN+rVV10 relaxation, perturbation theory with a field and Allen–Feldman sums in our DFT code (102 atoms): 770 s on 16 vCPUs (AMD EPYC)."]}